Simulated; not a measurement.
{"formula": "YScZn4", "space_group": "P6/mmm", "property": "electric field gradients and quadrupole couplings", "method": {"name": "r²SCAN", "program": "dft", "known_error": "In our tests on 74 crystals, 83 quadrupole couplings of various elements lay typically 10% from the measured ones, and within 25% four times in five, though small ones can be far off."}, "notes": ["The gradients are for atoms at rest. Vzz is the tensor's principal value of largest size. A coupling is the size of eQVzz/h, for the isotope's tabulated quadrupole moment Q (Stone, IAEA, INDC(NDS)-0833, 2021)."], "caution": "Some of these results are doubtful; see the notes after them.", "structure": {"cell": {"a": 4.341, "c": 6.82}, "sites": [["Y", "1a", 0, 0, 0], ["Sc", "1b", 0, 0, 0.5], ["Zn", "4h", "1/3", "2/3", 0.2848]], "relaxed_in": "r²SCAN", "starting_structure": "a guess, made by putting other elements into another crystal's structure, and relaxing or resizing it with learned potentials"}, "values": {"sites": {"Y": {"Vzz_1e21_V_per_m2": -5.41, "asymmetry": 0.0}, "Sc": {"Vzz_1e21_V_per_m2": -0.63, "asymmetry": 0.0, "Vzz_axis": "along c", "isotope": "45Sc", "quadrupole_coupling_size_MHz": 3.33, "highest_NQR_line_MHz": 0.714}, "Zn": {"Vzz_1e21_V_per_m2": 6.15, "asymmetry": 0.0, "isotope": "67Zn", "quadrupole_coupling_size_MHz": 18.1, "highest_NQR_line_MHz": 5.44}}}, "ground_state": {"method": "r²SCAN", "program": "dft", "energy_above_hull_meV_per_atom": 0, "magnetic_order": "none"}, "notes_on_the_results": {"notes": ["At Y and Zn, a coarser mesh of k-points may change the gradient by up to a quarter, or by 0.04 × 10²¹ V/m² where it is small."]}, "run_times": {"this_property": ["r²SCAN single point with electric field gradients, 2 runs (6 atoms): 20 s (2,250 k-points) and 36 s (4,332 k-points) on 4 vCPUs (AMD EPYC)."]}}